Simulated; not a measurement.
{"formula": "YbSnBr4", "space_group": "P2/m", "property": "effective masses", "method": {"name": "r²SCAN+rVV10 without spin–orbit coupling or phonons, as the bare bands' conductivity masses, averaged over each edge's carriers at 300 K", "program": "The DFT code and BoltzTraP2 26.3.1"}, "notes": ["The layers lie in the bc plane.", "A carrier's mass is the harmonic mean over directions.", "The distance to the next band is the least at one k-point, among the states within 0.1 eV of the edge.", "A density-of-states mass gives the effective density of states at 300 K, and can lie under the conductivity mass where a band isn't parabolic.", "Spin–orbit coupling on its heavy atoms can change the masses markedly.", "Values are capped at 50 mₑ. A heavier mass is only rough, and the interpolation's noise can make it far too light.", "Coordinates of k are in the reciprocal axes of the conventional cell.", "The remaining notes are on the crystal's structure and ground state.", "r²SCAN binds trivalent Yb too weakly, by about 0.6 eV for each Yb atom beyond its usual error, and divalent YbCl₂ by 0.4, in our tests against measurement.", "r²SCAN puts ytterbium's filled 4f states too high, so the real gap may be much wider than r²SCAN's.", "The ground state's two gaps alone don't show whether spin–orbit coupling has inverted the bands.", "With spin–orbit coupling a gap in r²SCAN+rVV10 is usually too narrow, unless the bands are inverted, so it needn't be nearer the real one than the gap without."], "caution": "Some of these results are doubtful; see the notes after them.", "structure": {"cell": {"a": 6.269, "b": 4.216, "c": 7.411, "beta": 90.63}, "sites": [["Yb", "1a", 0, 0, 0], ["Sn", "1f", 0, 0.5, 0.5], ["Br", "2m", 0.262, 0, 0.3213], ["Br", "2n", 0.2535, 0.5, 0.8446]], "relaxed_in": "r²SCAN+rVV10", "starting_structure": "a calculated one from the Open Quantum Materials Database"}, "values": {"electron_mass_mₑ": 0.85, "electron_masses_by_direction_mₑ": {"along b": 0.44, "along c": 0.85, "normal to the bc plane": 9.0}, "electron_mass_within_layers_mₑ": 0.58, "electron_density_of_states_mass_mₑ": 1.8, "effective_density_of_conduction_states_at_300_K_per_cm3": 6.1e+19, "conduction_bottom_at": "near k = (0.33, 0, 0)", "distance_to_the_next_conduction_band_eV": 0.61, "hole_mass_mₑ": 45, "hole_masses_by_direction_mₑ": {"along b": 15, "along c": "over 50", "normal to the bc plane": "over 50"}, "hole_mass_within_layers_mₑ": 30, "hole_density_of_states_mass_mₑ": 37, "effective_density_of_valence_states_at_300_K_per_cm3": 5.7e+21, "valence_top_at": "Γ", "distance_to_the_next_valence_band_eV": 0.0}, "ground_state": {"method": "r²SCAN+rVV10", "program": "dft", "energy_above_hull_meV_per_atom": 52, "magnetic_order": "none"}, "notes_on_the_results": {"notes": ["The valence band comes within 0.02 eV of its top at a point near k = (0.33, 0, 0) too.", "Holes, whose edge lies at Γ: 15.2 mₑ along b, over 1000 along c and over 1000 normal to the bc plane, with a harmonic mean of 44.6. Within the layers the mass runs from 15.2 mₑ along b to over 1000 along c, with a harmonic mean of 29.9, or 23.3 with the heavier counted as 50. Their band comes within 0.02 eV of that edge at a point near k = (0.33, 0, 0), where the gap counts as direct. Their density-of-states mass, with all bands and valleys, is 37.3 mₑ. At the edge's own wavevector, the next band lies 0.02 eV lower. Among the states within 0.1 eV of the edge, that vertical distance falls to zero.", "With spin–orbit coupling the valence top is at the zone-boundary point k = (0, 0, 0.5), so the holes' masses may differ from these.", "The gap of these bands, 0.34 eV, is well under HSE06's, 2.20, so their edges may be other states than the real ones, or have other shapes.", "r²SCAN+rVV10 puts ytterbium's filled 4f states too high, so the holes here may be theirs where a real crystal's aren't."], "on_the_method": {"known_error": "We have no test on bands as narrow as its holes', whose masses depend strongly on the functional, and whose real carriers often hop as small polarons."}}, "run_times": {"this_property": ["r²SCAN+rVV10 single point with band energies, 3 runs (6 atoms, 120 k-points): from 9 s (bands at 1 k-point) to 17 s (bands at 17 k-points) on 4 vCPUs (Intel Xeon), summing to 38 s.", "r²SCAN+rVV10 single point with band energies, 4 runs (6 atoms, 120 k-points): from 5 s to 11 s (both of those: bands at 320 k-points) on 16 vCPUs, summing to 30 s.", "BoltzTraP2, band interpolation and Boltzmann transport (6 atoms, 8 bands, 536 irreducible k-points): 35 s on 4 vCPUs (AMD EPYC).", "Together these used 13 vCPU-minutes."]}}